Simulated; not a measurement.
{"formula": "AuF4", "space_group": "Fdd2", "property": "orbital make-up of the electronic states", "method": {"name": "r²SCAN, with Löwdin's projections of the states", "program": "our DFT code", "known_error": "In our tests on 61 crystals, our DFT code and VASP agreed within 0.05 eV on a centre and 1 point on a share nine times in ten, but another choice of orbitals often changes a share by 10 to 60% of itself, and typically moves a centre by 0.1 eV, or by 0.3 for an early metal's d and 0.7 for a metal's p."}, "notes": ["Our DFT code projects the states on free atoms' orbitals, made orthogonal by Löwdin's method, and our own script averages over energy, so counts and shares are approximate.", "A shell's centre is the mean energy of the middle 80% of its filled states, over all its element's atoms, and its marks are the means around their 10% and 90% points. Its count includes its share of the bonds, so a formally empty shell has one too.", "What a shell has below the lowest energy that is counted, as in the 2s bands of N, O and F, is left out, so its count can be short.", "Energies are from the valence-band top, and states are counted down to −12 eV. A shell may have gaps between its marks, so its centre is a mean and needn't be a level. Weight in a distant band can pull a mark far out, and the centre too.", "The shares of the highest filled and the lowest empty state are means over any states that are degenerate with them. Those within 0.3 eV can differ, since a flatter band nearby can outweigh that state.", "The rest of the states lies in shells that aren't named, such as most elements' outer s, or in no orbital, as between the atoms. Most metals' empty p shells aren't projected on, so their neighbours' counts and shares take in part of that weight.", "These states are calculated without spin–orbit coupling, which would split Au 5d.", "The remaining notes are on the crystal's structure and ground state.", "r²SCAN can choose the wrong magnetic order, or give one to a crystal that really has none."], "caution": "The crystal's structure or ground state is in some doubt; see the notes after the results.", "structure": {"cell": {"a": 9.63, "b": 10.308, "c": 5.6}, "sites": [["Au", "8a", 0, 0, 0], ["F", "16b", 0.115, 0.0765, 0.2564], ["F", "16b", 0.116, 0.0756, 0.7658]], "relaxed_in": "r²SCAN", "starting_structure": "a calculated one from the Alexandria database"}, "values": {"filled_shells": {"Au 5d": {"electrons_per_atom": 8.3, "centre_eV": -4.32, "lower_mark_eV": -6.8, "upper_mark_eV": -0.7}, "F 2p": {"electrons_per_atom": 5.5, "centre_eV": -2.82, "lower_mark_eV": -6.0, "upper_mark_eV": -0.7}}, "shares_within_0.3_eV_of_the_valence_band_top_percent": {"F 2p": 60, "Au 5d": 37, "the rest": 3}, "shares_within_0.3_eV_of_the_conduction_band_bottom_percent": {"Au 5d": 47, "F 2p": 47, "the rest": 6}, "shares_of_the_highest_filled_state_percent": {"F 2p": 60, "Au 5d": 37, "the rest": 3}, "shares_of_the_lowest_empty_state_percent": {"Au 5d": 48, "F 2p": 47, "the rest": 5}}, "ground_state": {"method": "r²SCAN", "program": "our DFT code", "energy_above_hull_meV_per_atom": 39, "magnetic_order": "antiferromagnetic"}, "notes_on_the_results": {"notes": ["The remaining notes are on the crystal's structure and ground state.", "In its magnetic order, a distortion strains the crystal by up to 0.2% and shifts atoms by up to 0.01 Å, which is averaged out in the structure that is given.", "Without a U, the gap in r²SCAN of a compound with moments on an open d shell can be several times too narrow."]}, "run_times": {"this_property": ["Our DFT code, r²SCAN single point with density of states (20 atoms, 120 k-points, 770-point k-mesh for the density of states, spin-polarised): 4.9 min on 16 vCPUs (AMD EPYC)."]}}